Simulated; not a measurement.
{"formula": "Sr2CuZn7", "space_group": "P-4m2", "property": "plasma frequency and Fermi velocity", "method": {"name": "r²SCAN", "program": "The DFT code and BoltzTraP2 26.3.1", "known_error": "In our tests on 28 metals, its plasma frequencies missed the measured ones by 13% in the median and were mostly too high, most of all in the magnets Fe and FeSn, at 1.7 and 2.6 times the measured."}, "notes": ["BoltzTraP2 interpolated the bands from 660 irreducible k-points. The sums over the Fermi surface are at 300 K, without spin–orbit coupling. The plasma frequency is Drude's, unscreened. All electrons are taken to have one mean free path λ, which isn't calculated. Correlations that make electrons heavier are left out."], "structure": {"cell": {"a": 4.378, "c": 10.299}, "sites": [["Sr", "2g", 0, 0.5, 0.2456], ["Cu", "1a", 0, 0, 0], ["Zn", "1b", 0.5, 0.5, 0], ["Zn", "1c", 0.5, 0.5, 0.5], ["Zn", "1d", 0, 0, 0.5], ["Zn", "2g", 0, 0.5, 0.6299], ["Zn", "2g", 0, 0.5, 0.8826]], "relaxed_in": "r²SCAN", "starting_structure": "a calculated one from the Alexandria database"}, "values": {"plasma_frequency_eV": 5.31, "rms_fermi_velocity_1e5_m_per_s": 6.66, "resistivity_times_mean_free_path_1e-16_ohm_m2": 12.5, "lowest_plasma_frequency_eV": 4.62, "highest_plasma_frequency_eV": 5.62, "resistivity_times_mean_free_path_along_best_axis_1e-16_ohm_m2": 10.7, "resistivity_times_mean_free_path_along_worst_axis_1e-16_ohm_m2": 18.7}, "ground_state": {"method": "r²SCAN", "program": "dft", "energy_above_hull_meV_per_atom": 37, "magnetic_order": "none"}, "notes_on_the_results": {"notes": ["The plasma frequency is 5.62 eV in the ab plane and 4.62 along c, with a root mean square of 5.31. On their own k-mesh, these sums have 0.48 states per eV and atom at the Fermi level.", "The resistivity times λ is 10.7 × 10⁻¹⁶ Ω m² in the ab plane and 18.7 along c, with a harmonic mean of 12.5."]}, "run_times": {"this_property": ["r²SCAN single point with band energies (10 atoms, 256 k-points, bands at 50 k-points): 31 s on 4 vCPUs (AMD EPYC).", "r²SCAN single point with band energies, 6 runs (10 atoms, 256 k-points): from 14 s (bands at 115 k-points) to 33 s (bands at 320 k-points) on 16 vCPUs (AMD EPYC), summing to 2.4 min.", "BoltzTraP2, band interpolation and Boltzmann transport, 4 runs (10 atoms, 10 bands): from 9 s (50 irreducible k-points) to 12 s (252 irreducible k-points) on 4 vCPUs (AMD EPYC), summing to 42 s.", "Together these used 44 vCPU-minutes."]}}